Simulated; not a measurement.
{"formula": "CsLiScBr5", "space_group": "C2/c", "property": "effective masses", "method": {"name": "r²SCAN+rVV10 without spin–orbit coupling or phonons, as the bare bands' conductivity masses, averaged over each edge's carriers at 300 K", "program": "The DFT code and BoltzTraP2 26.3.1", "known_error": "We have no test on bands as narrow as its holes', whose masses depend strongly on the functional, and whose real carriers often hop as small polarons, while in our tests the electrons' masses of 12 semiconductors were 8% off HSE06's."}, "notes": ["A carrier's mass is the harmonic mean over directions.", "The distance to the next band is the least at one k-point, among the states within 0.1 eV of the edge.", "Coordinates of k are in the reciprocal axes of the conventional cell.", "The remaining notes are on the crystal's structure and ground state.", "The gap of a halide in r²SCAN+rVV10 is typically 25 to 35% too narrow, by our tests."], "caution": "Some of these results are doubtful; see the notes after them.", "structure": {"cell": {"a": 8.992, "b": 12.364, "c": 10.008, "beta": 108.79}, "sites": [["Cs", "4e", 0, 0.3508, 0.25], ["Li", "4e", 0, 0.6877, 0.25], ["Sc", "4a", 0, 0, 0], ["Br", "4e", 0, 0.0672, 0.25], ["Br", "8f", 0.1005, 0.1951, 0.5938], ["Br", "8f", 0.2072, 0.426, 0.9454]], "relaxed_in": "r²SCAN+rVV10", "starting_structure": "a calculated one from the Alexandria database"}, "values": {"electron_mass_mₑ": 3.0, "electron_masses_by_direction_mₑ": {"along c": 1.1, "normal to the bc plane": 15, "along b": 37}, "electron_density_of_states_mass_mₑ": 4.7, "effective_density_of_conduction_states_at_300_K_per_cm3": 2.5e+20, "conduction_bottom_at": "Γ", "distance_to_the_next_conduction_band_eV": 0.05, "hole_mass_mₑ": 6.2, "hole_masses_by_direction_mₑ": {"along b": 4.9, "at 2° from a": 5.0, "at 2° from the normal to the ab plane": 13}, "hole_density_of_states_mass_mₑ": 10, "effective_density_of_valence_states_at_300_K_per_cm3": 8.2e+20, "valence_top_at": "zone-boundary point k = (0.5, 0.5, 0)", "distance_to_the_next_valence_band_eV": 0.0}, "ground_state": {"method": "r²SCAN+rVV10", "program": "dft", "energy_above_hull_meV_per_atom": 67, "magnetic_order": "none"}, "notes_on_the_results": {"notes": ["HSE06 puts the valence top at Γ, so the holes' masses may differ from these.", "With spin–orbit coupling the valence top is at Γ, so the holes' masses may differ from these."]}, "run_times": {"this_property": ["r²SCAN+rVV10 single point with band energies, 5 runs (16 atoms, 18 k-points): from 5 s (bands at 33 k-points) to 50 s (bands at 320 k-points) on 16 vCPUs, summing to 2.9 min.", "BoltzTraP2, band interpolation and Boltzmann transport (16 atoms, 15 bands, 487 irreducible k-points): 5 s on 4 vCPUs (AMD EPYC).", "Together these used 47 vCPU-minutes."]}}